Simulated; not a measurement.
{"material": "amorphous SiO₂/largely crystalline HfO₂ with an oxide layer of 50% Mg and 50% Sc, at 10.9×10¹⁴ cations/cm²", "family": "thinner and thicker dipole layers between amorphous silica and largely crystalline hafnia", "design": {"dopant": "Sc", "codopant": "Mg", "share": 50, "cations": 12}, "added_cations_1e14_per_cm2": {"Mg": 5.44, "Sc": 5.44}, "method": "Learned potentials made this structure. NEP89 quenched the two films, and PET-MAD relaxed them, and then, with every mass set to 25 u, melted the middle of the stack at 5000 K, held it at 3200 K for 4.5 ps, cooled it to 1400 K in 9 ps and then to 100 K, and relaxed it. r²SCAN at 500 eV (PAW, Γ point, dipole correction) then relaxed it for up to 12 steps, towards 0.12 eV/Å. Atoms tagged 0 stayed where the potentials put them, and those tagged 2 moved as one body. The undoped stacks' and crystalline oxides' values were calculated beforehand in the DFT code, with the same PAW files. A threshold shift is the vacuum step of a blank, which is the same stack with a layer of HfO₂, less this stack's. The blank's layer has as many cations as this one. What HSE06 adds to the blank is taken from a blank with eight. No cell was tested for whether bonds still join the silica to the hafnia.", "check_against_measurements": "At this dose the method failed its check. With La, Al and Y, mean shifts from the blank were 0.37 V off, where predicting no shift gives 0.29, though the three came out in the measured order. From the stack with no layer, which wasn't the check's zero, they were 0.20 V off. The measured values were interpolated or scaled from other doses, and the other elements and quantities are unchecked at this one. Measured with Mg alone, in other stacks: −0.2 V (Ritzenthaler et al., ICICDT 2015) and −0.5 V (Sato et al., VLSI Symposium 2008), both at unknown doses. Measured with Sc alone, in other stacks: −0.05 V for a whole film of its oxide, with fixed charge taken out (Adachi et al., ECS Transactions 11(4), 157, 2007).", "limits": "There is no silicon channel, gate metal or fixed charge, and the layer was put at the interface by hand. The potentials have no explicit long-range electrostatics. PET-MAD's energies favour large dipoles more than r²SCAN's do, so it probably exaggerates differences between layers. The slab's free faces can set its gap. The melt's height is fixed by an assumed volume for each oxide, which the added thickness mostly repeats.", "note": "This is one small glass. Its step scatters from glass to glass by 0.6 to 1.2 V, depending on the layer, so only the mean of many is a prediction. A state's shares are as the DFT code divides it among the atoms, and another division would give other shares.", "zero_of_the_shifts": "The blank only adds HfO₂ to HfO₂, which should shift nothing, yet its vacuum step lies 0.41 ± 0.05 V from that of the stack with no layer, for an unknown cause. So the zero of these shifts is unsure by about that much, and those from the blank were mostly more negative than the measured ones.", "threshold_shift_of_all_cells_V": {"mean": -0.558, "standard_error": 0.078, "cells": 127, "mean_from_the_stack_with_no_layer": -0.146}, "r2SCAN": {"vacuum_step_hafnia_less_silica_eV": -2.159, "slab_gap_eV": 3.484, "highest_filled_state_shares": {"Si": 0.02, "O": 0.94, "Hf": 0.0, "Sc": 0.03, "Mg": 0.01}, "lowest_empty_state_shares": {"Si": 0.0, "O": 0.39, "Hf": 0.61, "Sc": 0.0, "Mg": 0.0}, "threshold_shift_V": 0.811, "largest_force_left_eV_per_angstrom": 0.932, "dopants": {"Mg": {"effective_coordination_number": 4.33, "oxygen_bond_angstrom": 2.05, "share_of_its_oxygens_on_Si": 0.36, "share_of_its_oxygens_on_Hf": 0.55}, "Sc": {"effective_coordination_number": 4.42, "oxygen_bond_angstrom": 2.078, "share_of_its_oxygens_on_Si": 0.33, "share_of_its_oxygens_on_Hf": 0.54}}, "Si_O_Si_bridges": 42, "oxygens_on_one_Si": 12, "O_O_bonds": 0}, "structure_from_the_learned_potentials": {"cell_angstrom": [10.5, 10.5, 29.0], "elements": "Si O Si Si Si O O O O Si O O Si O O O O O Si O O Si O O Si Si O Si O Si O O O O Si O O Si O Si O O O Si Si O Si Si Si O Si O O O Si O O O O O O O O Si O O O O O Si O O O Hf Hf Hf Hf Hf Hf O Hf O Hf O O O O O Hf Hf O O O O Hf O O O Hf O O O O O Hf O O O O Hf Hf Hf Hf O O O O O O O O Hf O Hf O O O Hf O O O O Hf O O O O Hf O Hf O O Hf O Sc O Mg O Sc O O Sc Mg Sc O Sc Mg O O O O O Mg Sc Mg O O O O Mg O", "tags": "111101100011101111100011001001100010010001111001001111000110010000110111121221211111212122211222211112121211212212112211112112211122112222221222111111111111111111111111111", "positions_angstrom": [[10.062, 8.75, 11.501], [9.399, 10.204, 12.027], [6.113, 9.222, 13.938], [2.566, 7.74, 9.243], [8.864, 7.868, 6.199], [10.109, 2.202, 11.673], [1.943, 6.876, 10.485], [5.533, 2.681, 6.537], [7.373, 4.471, 5.897], [2.384, 2.802, 8.752], [2.436, 8.324, 13.722], [9.076, 3.818, 10.062], [4.617, 4.494, 11.505], [10.433, 10.126, 8.428], [3.232, 9.293, 9.223], [8.765, 1.045, 9.706], [9.908, 7.599, 12.577], [3.192, 1.571, 9.503], [7.922, 7.642, 9.318], [9.747, 3.645, 5.248], [7.304, 3.575, 8.341], [9.928, 2.061, 5.628], [4.987, 5.598, 12.621], [1.185, 9.163, 11.401], [4.35, 5.27, 8.657], [6.373, 3.944, 7.047], [3.963, 8.663, 11.625], [0.784, 9.171, 7.416], [3.167, 4.187, 8.538], [1.863, 5.609, 11.553], [0.41, 1.237, 14.423], [6.188, 0.344, 5.518], [8.029, 0.079, 7.363], [1.421, 7.861, 8.101], [10.487, 3.45, 10.706], [2.064, 2.247, 7.289], [4.922, 0.519, 7.871], [2.037, 1.047, 14.278], [10.311, 8.581, 6.278], [8.949, 4.845, 6.03], [3.718, 6.763, 8.736], [0.47, 4.801, 11.399], [9.144, 8.342, 10.165], [8.436, 4.624, 8.867], [4.034, 0.229, 9.19], [1.906, 10.106, 6.732], [2.13, 1.106, 6.156], [8.911, 1.138, 11.33], [5.07, 1.144, 6.37], [5.334, 5.141, 7.388], [5.465, 9.031, 11.005], [5.505, 7.761, 14.194], [5.145, 0.074, 10.434], [7.892, 6.029, 9.483], [7.746, 10.481, 5.758], [3.649, 1.097, 5.572], [9.071, 6.394, 5.524], [5.188, 4.936, 10.017], [5.076, 3.006, 11.932], [9.815, 1.931, 7.257], [0.899, 1.515, 5.157], [6.386, 9.378, 12.29], [9.45, 4.824, 7.586], [9.256, 0.728, 8.196], [8.181, 7.773, 7.684], [7.981, 8.925, 5.318], [3.007, 4.507, 11.245], [7.545, 1.476, 12.092], [8.751, 1.072, 5.04], [2.522, 9.222, 12.409], [6.434, 8.218, 9.938], [1.025, 2.985, 9.57], [0.059, 8.812, 18.521], [7.121, 9.151, 23.53], [5.232, 7.681, 18.429], [8.871, 6.567, 22.431], [5.369, 1.316, 22.429], [3.697, 4.974, 19.795], [5.369, 6.565, 22.432], [1.995, 3.825, 19.979], [6.97, 5.094, 19.705], [5.055, 2.071, 16.445], [8.949, 2.028, 17.775], [0.399, 6.05, 18.258], [1.868, 10.446, 23.9], [7.392, 3.439, 18.504], [0.124, 5.159, 21.952], [1.875, 6.332, 20.339], [0.12, 9.154, 23.531], [1.869, 6.566, 22.436], [0.117, 10.408, 21.947], [1.895, 1.142, 20.29], [8.925, 0.73, 20.166], [3.618, 10.403, 21.945], [0.12, 3.902, 23.533], [7.121, 2.428, 22.141], [1.868, 2.752, 23.956], [5.32, 6.391, 20.293], [7.82, 9.116, 16.667], [3.599, 1.058, 18.275], [8.872, 6.002, 20.137], [8.871, 8.003, 23.958], [9.253, 3.176, 16.254], [5.369, 10.444, 23.902], [7.059, 10.304, 19.813], [0.121, 7.684, 22.141], [6.642, 6.228, 18.131], [5.394, 3.84, 20.052], [8.868, 10.445, 23.906], [3.624, 10.231, 19.817], [8.871, 1.316, 22.431], [3.62, 9.152, 23.529], [0.306, 10.382, 19.803], [1.87, 8.006, 23.96], [5.378, 1.122, 20.227], [7.032, 0.931, 18.14], [7.122, 10.402, 21.945], [3.619, 7.678, 22.144], [1.915, 9.112, 20.2], [5.364, 9.075, 19.908], [3.466, 8.929, 18.216], [5.484, 2.414, 18.483], [0.119, 2.436, 22.138], [1.96, 2.463, 18.474], [0.547, 0.936, 18.044], [7.121, 7.678, 22.142], [8.867, 5.194, 23.903], [1.858, 7.68, 18.704], [8.683, 7.347, 16.636], [7.784, 8.77, 18.78], [5.37, 2.752, 23.955], [3.616, 5.151, 21.949], [0.236, 4.892, 19.861], [10.204, 3.193, 18.98], [7.117, 5.152, 21.947], [3.619, 2.429, 22.142], [5.368, 5.193, 23.905], [3.618, 3.9, 23.533], [8.871, 2.753, 23.958], [1.867, 1.318, 22.427], [1.665, 3.505, 16.788], [5.37, 8.003, 23.956], [7.12, 3.9, 23.531], [1.87, 5.195, 23.912], [4.42, 0.199, 16.302], [3.449, 5.392, 15.451], [3.69, 6.645, 13.914], [2.614, 2.532, 14.424], [0.597, 7.259, 14.138], [7.853, 5.296, 14.483], [5.219, 0.067, 14.228], [5.638, 1.259, 12.373], [9.17, 7.308, 18.549], [1.851, 5.638, 16.497], [5.767, 9.053, 16.882], [0.748, 9.647, 16.466], [3.637, 3.451, 15.852], [1.618, 7.726, 16.617], [9.092, 0.171, 16.602], [3.798, 3.63, 18.182], [0.268, 5.434, 15.225], [2.612, 0.298, 12.888], [6.49, 6.159, 13.647], [8.858, 5.313, 15.984], [9.374, 10.448, 14.211], [3.541, 6.39, 18.309], [2.486, 0.141, 15.618], [7.577, 9.464, 14.612], [10.423, 8.996, 14.888], [0.513, 3.175, 15.185], [1.961, 6.055, 13.057]]}, "structure_after_r2SCAN": {"cell_angstrom": [10.5, 10.5, 29.0], "elements": "Si O Si Si Si O O O O Si O O Si O O O O O Si O O Si O O Si Si O Si O Si O O O O Si O O Si O Si O O O Si Si O Si Si Si O Si O O O Si O O O O O O O O Si O O O O O Si O O O Hf Hf Hf Hf Hf Hf O Hf O Hf O O O O O Hf Hf O O O O Hf O O O Hf O O O O O Hf O O O O Hf Hf Hf Hf O O O O O O O O Hf O Hf O O O Hf O O O O Hf O O O O Hf O Hf O O Hf O Sc O Mg O Sc O O Sc Mg Sc O Sc Mg O O O O O Mg Sc Mg O O O O Mg O", "tags": "111101100011101111100011001001100010010001111001001111000110010000110111121221211111212122211222211112121211212212112211112112211122112222221222111111111111111111111111111", "positions_angstrom": [[10.229, 8.779, 11.422], [9.609, 10.252, 11.947], [6.625, 9.128, 13.746], [2.57, 7.735, 9.239], [8.864, 7.868, 6.199], [10.08, 2.218, 11.71], [1.928, 6.848, 10.48], [5.533, 2.681, 6.537], [7.373, 4.471, 5.897], [2.384, 2.802, 8.752], [2.56, 8.504, 13.569], [9.169, 3.885, 10.075], [4.787, 4.576, 11.44], [10.433, 10.126, 8.428], [3.223, 9.3, 9.218], [8.767, 1.079, 9.692], [10.198, 7.652, 12.537], [3.204, 1.566, 9.501], [8.0, 7.629, 9.302], [9.747, 3.645, 5.248], [7.304, 3.575, 8.341], [9.928, 2.061, 5.628], [5.187, 5.732, 12.471], [1.36, 9.259, 11.258], [4.35, 5.27, 8.657], [6.373, 3.944, 7.047], [4.143, 8.463, 11.503], [0.784, 9.171, 7.416], [3.167, 4.187, 8.538], [1.981, 5.607, 11.587], [1.349, 1.464, 14.109], [6.188, 0.344, 5.518], [8.029, 0.079, 7.363], [1.421, 7.861, 8.101], [10.536, 3.468, 10.772], [2.064, 2.247, 7.289], [4.922, 0.519, 7.871], [2.948, 1.097, 13.99], [10.311, 8.581, 6.278], [8.949, 4.845, 6.03], [3.718, 6.763, 8.736], [0.609, 4.71, 11.621], [9.238, 8.319, 10.16], [8.451, 4.616, 8.871], [4.055, 0.223, 9.197], [1.906, 10.106, 6.732], [2.13, 1.106, 6.156], [8.9, 1.136, 11.309], [5.07, 1.144, 6.37], [5.334, 5.141, 7.388], [5.617, 8.978, 10.896], [5.856, 7.782, 14.196], [5.182, 0.02, 10.411], [7.955, 6.026, 9.489], [7.746, 10.481, 5.758], [3.649, 1.097, 5.572], [9.071, 6.394, 5.524], [5.271, 4.992, 9.939], [5.317, 3.109, 11.769], [9.815, 1.931, 7.257], [0.899, 1.515, 5.157], [6.644, 9.195, 12.102], [9.45, 4.824, 7.586], [9.256, 0.728, 8.196], [8.181, 7.773, 7.684], [7.981, 8.925, 5.318], [3.15, 4.538, 11.26], [7.553, 1.384, 12.091], [8.751, 1.072, 5.04], [2.755, 9.236, 12.175], [6.51, 8.221, 9.76], [1.068, 3.013, 9.631], [1.013, 8.84, 18.105], [8.113, 9.184, 23.118], [6.279, 7.749, 18.005], [9.863, 6.6, 22.019], [6.361, 1.349, 22.016], [4.653, 5.052, 19.36], [6.361, 6.598, 22.02], [2.975, 3.87, 19.587], [7.94, 5.143, 19.335], [5.98, 2.07, 16.139], [9.814, 2.027, 17.502], [1.454, 6.056, 17.849], [2.86, 10.479, 23.487], [8.375, 3.557, 18.13], [1.116, 5.192, 21.54], [2.869, 6.389, 19.911], [1.112, 9.187, 23.119], [2.861, 6.599, 22.023], [1.109, 10.441, 21.535], [2.841, 1.177, 19.887], [9.899, 0.77, 19.738], [4.61, 10.436, 21.532], [1.112, 3.935, 23.121], [8.113, 2.462, 21.729], [2.86, 2.785, 23.544], [6.34, 6.445, 19.88], [8.853, 9.077, 16.122], [4.522, 1.166, 17.943], [9.87, 6.048, 19.72], [9.863, 8.036, 23.546], [9.906, 3.112, 15.936], [6.361, 10.477, 23.489], [8.014, 10.314, 19.401], [1.113, 7.717, 21.728], [7.668, 6.218, 17.688], [6.328, 3.907, 19.624], [9.86, 10.478, 23.493], [4.583, 10.283, 19.417], [9.863, 1.349, 22.018], [4.612, 9.185, 23.117], [1.28, 10.402, 19.402], [2.862, 8.039, 23.547], [6.317, 1.149, 19.858], [7.93, 1.054, 17.863], [8.114, 10.435, 21.533], [4.611, 7.711, 21.731], [2.907, 9.128, 19.728], [6.306, 9.115, 19.501], [4.446, 9.065, 17.697], [6.388, 2.464, 18.095], [1.112, 2.469, 21.726], [2.854, 2.535, 18.057], [1.503, 0.928, 17.646], [8.113, 7.712, 21.73], [9.859, 5.227, 23.49], [2.881, 7.716, 18.207], [9.654, 7.245, 16.196], [8.729, 8.783, 18.34], [6.362, 2.785, 23.543], [4.608, 5.184, 21.537], [1.235, 4.941, 19.463], [11.238, 3.241, 18.546], [8.11, 5.186, 21.535], [4.611, 2.462, 21.729], [6.36, 5.226, 23.493], [4.611, 3.934, 23.12], [9.864, 2.786, 23.546], [2.859, 1.351, 22.015], [2.552, 3.427, 16.254], [6.362, 8.036, 23.543], [8.112, 3.933, 23.118], [2.862, 5.228, 23.5], [5.245, 0.139, 16.087], [4.322, 5.423, 15.073], [3.979, 6.956, 13.607], [4.018, 2.271, 13.953], [0.795, 7.301, 14.139], [7.845, 5.067, 14.784], [5.77, -0.03, 14.131], [5.573, 1.374, 12.418], [10.159, 7.342, 18.114], [2.552, 5.578, 15.992], [6.799, 9.109, 16.565], [1.561, 9.734, 16.143], [4.579, 3.448, 15.482], [2.423, 7.724, 16.151], [9.882, 0.334, 16.275], [4.677, 3.734, 17.742], [0.76, 5.326, 15.066], [3.245, 0.288, 12.548], [6.245, 5.796, 14.194], [9.2, 5.167, 15.989], [10.09, 10.772, 13.966], [4.584, 6.513, 17.914], [3.245, 0.203, 15.363], [8.162, 9.373, 14.251], [10.815, 9.182, 14.776], [1.021, 3.314, 14.902], [2.234, 6.159, 13.065]]}, "run_times": ["melt and quench of 2 cells with the learned potential PET-MAD, 64 runs (171 atoms): 2,186 to 6,576 s each on 4 vCPUs (AMD EPYC, Intel Xeon).", "r²SCAN relaxation, 127 runs (171 atoms): 106 to 808 s each on 16 vCPUs (AMD EPYC, Intel Xeon).", "HSE06 single point, 4 runs (171 atoms): 643 to 748 s each on 16 vCPUs (AMD EPYC)."]}